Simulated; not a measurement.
{"formula": "Sr2PrCu2GaO7", "space_group": "Ima2", "property": "surface energy and band edges", "of": {"face": "(1 0 0)", "terminations": ["Cu, with 2 O at 0.19 Å beneath it as cut", "Sr, with O at 0.57 Å beneath it as cut"]}, "method": {"name": "r²SCAN on a slab", "program": "our DFT code"}, "notes": ["The cut breaks 26.5 Sr–O (2.72 to 2.79 Å) and 6.6 Cu–O (2.34 Å) bonds per nm², for the two new faces together.", "The slab's two sides differ, so its energy and stress are their means, and any pair of numbers is in the order of the terminations.", "The slab is bare and stoichiometric. A learned potential (PET-OMat) chose its cut.", "The remaining notes are on the crystal's structure and ground state.", "Pr is calculated as trivalent, with its 4f electrons held in the core, so their moment and levels are left out. Its PAW file is pslibrary's, regenerated with an added f projector that was set by agreement with VASP.", "Pr's filled 4f level can really lie above the anions' bands, and narrow the gap greatly.", "r²SCAN can choose the wrong magnetic order, or give one to a crystal that really has none."], "caution": "Some of these results are doubtful; see the notes after them.", "structure": {"cell": {"a": 23.065, "b": 5.551, "c": 5.438}, "sites": [["Sr", "8c", 0.1528, 0.0178, 0], ["Pr", "4a", 0, 0, 0.0035], ["Cu", "8c", 0.0768, 0.5011, 0.0039], ["Ga", "4b", 0.25, 0.5707, 0.9645], ["O", "4b", 0.25, 0.6247, 0.6198], ["O", "8c", 0.0671, 0.2481, 0.2525], ["O", "8c", 0.0696, 0.7503, 0.7545], ["O", "8c", 0.1774, 0.0468, 0.5282]], "relaxed_in": "r²SCAN", "starting_structure": "a calculated one from the Materials Project", "slab": {"atoms": 52, "thickness_A": 23.1, "surface_cell": {"a": 5.44, "b": 5.55, "gamma": 90.0}}}, "values": {"mean_surface_energy_J_per_m2": null, "ionisation_energy_eV": null, "electron_affinity_eV": null}, "ground_state": {"method": "r²SCAN", "program": "our DFT code", "energy_above_hull_meV_per_atom": 0, "magnetic_order_without_4f_moments": "antiferromagnetic"}, "notes_on_the_results": {"notes": ["As cut, the slab seems to have an electric field inside, from a polar cut or from charge that passes between its sides, and it wasn't relaxed. Another termination of this face needn't have one. Such a field tilts a slab's levels, and makes its energy depend on its thickness. So its figures are unreliable, and none is given as a value.", "The remaining notes are on the crystal's structure and ground state.", "Without a U, the gap in r²SCAN of a compound with moments on an open d shell can be several times too narrow."], "on_the_method": {"known_error": "None applies, since it gives no value."}}, "run_times": {"this_property": ["The learned potential PET-OMat, first guess at the structure, which DFT may not use (26 atoms): 11 s on 4 vCPUs (Intel Xeon).", "The learned potential PET-OMat, screening and relaxations of candidate slabs, 6 runs: from 57 s (at most 96 atoms, 1 face) to 5.1 min (at most 200 atoms, 6 faces) on 16 vCPUs, summing to 14 min.", "Our DFT code, r²SCAN single point, 26 runs (spin-polarised): from 59 s (26 atoms, 104 k-points) to 20 min (104 atoms, 28 k-points, cell with vacuum) on 16 vCPUs, summing to 2.6 h.", "Our DFT code, r²SCAN single point, 7 runs (spin-polarised, cell with vacuum): from 11 min (130 atoms, 40 k-points) to 24 min (156 atoms, 28 k-points) on 32 vCPUs, summing to 2.0 h.", "Our DFT code, r²SCAN relaxation in a fixed cell, 6 runs (spin-polarised, cell with vacuum): from 3.6 min (78 atoms, 10 k-points, 7 steps) to 9.5 min (104 atoms, 15 k-points, 6 steps) on 16 vCPUs (AMD EPYC), summing to 35 min.", "Our DFT code, r²SCAN relaxation in a fixed cell, 3 runs (spin-polarised, cell with vacuum): from 7.5 min (130 atoms, 21 k-points, 6 steps) to 21 min (156 atoms, 15 k-points, 7 steps) on 32 vCPUs, summing to 46 min.", "Our DFT code, HSE06 single point with band energies (26 atoms, 25 k-points, bands at 5 k-points, spin-polarised): 28 min on 16 vCPUs (AMD EPYC).", "Our DFT code, r²SCAN single point with band energies (26 atoms, 25 k-points, bands at 1 k-point, spin-polarised): 89 s on 4 vCPUs (AMD EPYC).", "Our DFT code, r²SCAN single point with band energies (26 atoms, 64 k-points, bands at 1 k-point, spin-polarised): 24 s on 16 vCPUs (AMD EPYC).", "Our DFT code, HSE06 single point, with its SCF unconverged, 2 runs (spin-polarised, cell with vacuum): 21 min (78 atoms, 8 k-points) and 62 min (104 atoms, 6 k-points) on 32 vCPUs.", "Our DFT code, HSE06 single point (104 atoms, 6 k-points, spin-polarised, cell with vacuum): 6.0 h on 32 vCPUs (Intel Xeon).", "Our DFT code, HSE06 single point, unfinished, 2 runs (78 atoms, 8 k-points, spin-polarised, cell with vacuum): 5.0 h each on 32 vCPUs (AMD EPYC).", "Together these used 708 vCPU-hours.", "These runs were for 7 cuts of its faces together."]}}